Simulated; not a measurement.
{"formula": "Ba3LaNb3O12", "space_group": "R3m", "property": "effective masses", "method": {"name": "r²SCAN without spin–orbit coupling or phonons, as the bare bands' conductivity masses, averaged over each edge's carriers at 300 K", "program": "The DFT code and BoltzTraP2 26.3.1", "known_error": "We have no test on bands as narrow as its holes', whose masses depend strongly on the functional, and whose real carriers often hop as small polarons, while in our tests the electrons' masses of 12 semiconductors were 8% off HSE06's."}, "notes": ["A carrier's mass is the harmonic mean over directions.", "The distance to the next band is the least at one k-point, among the states within 0.1 eV of the edge.", "The remaining notes are on the crystal's structure and ground state.", "In a wide-gap oxide of Ti, V, Nb, Ta, Mo or W, the gap in r²SCAN is typically 0 to 15% below the measured edge of absorption, by our tests."], "structure": {"cell": {"a": 5.757, "c": 27.618}, "sites": [["Ba", "3a", 0, 0, 0], ["Ba", "3a", 0, 0, 0.157], ["Ba", "3a", 0, 0, 0.5785], ["La", "3a", 0, 0, 0.4326], ["Nb", "3a", 0, 0, 0.2896], ["Nb", "3a", 0, 0, 0.7134], ["Nb", "3a", 0, 0, 0.8646], ["O", "9b", 0.1639, 0.8361, 0.3292], ["O", "9b", 0.1671, 0.8329, 0.4977], ["O", "9b", 0.1652, 0.8348, 0.7445], ["O", "9b", 0.1679, 0.8321, 0.9129]], "relaxed_in": "r²SCAN", "starting_structure": "a calculated one from the Alexandria database"}, "values": {"electron_mass_mₑ": 2.1, "electron_masses_by_direction_mₑ": {"in the ab plane": 1.4, "along c": 23}, "electron_density_of_states_mass_mₑ": 3.9, "effective_density_of_conduction_states_at_300_K_per_cm3": 1.9e+20, "conduction_bottom_at": "Γ", "distance_to_the_next_conduction_band_eV": 0.0, "hole_mass_mₑ": 4.3, "hole_masses_by_direction_mₑ": {"in the ab plane": 4.0, "along c": 5.0}, "hole_density_of_states_mass_mₑ": 9.0, "effective_density_of_valence_states_at_300_K_per_cm3": 6.7e+20, "valence_top_at": "Γ", "distance_to_the_next_valence_band_eV": 0.0}, "ground_state": {"method": "r²SCAN", "program": "dft", "energy_above_hull_meV_per_atom": 49, "magnetic_order": "none"}, "run_times": {"this_property": ["r²SCAN single point with band energies (19 atoms, 32 k-points, bands at 28 k-points): 21 s on 4 vCPUs (AMD EPYC).", "r²SCAN single point with band energies, 5 runs (19 atoms, 32 k-points): from 13 s (bands at 66 k-points) to 54 s (bands at 320 k-points) on 16 vCPUs (AMD EPYC), summing to 2.8 min.", "BoltzTraP2, band interpolation and Boltzmann transport (19 atoms, 9 bands, 486 irreducible k-points): 18 s on 4 vCPUs (AMD EPYC).", "Together these used 47 vCPU-minutes."]}}